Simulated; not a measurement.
{"formula": "In2MoO6", "space_group": "P4_2/mnm", "property": "point defect", "of": {"defect": "Mo vacancy"}, "method": {"name": "r²SCAN supercell at one k-point, searched from several starting structures in PBEsol, corrected for its size, and set against HSE06's band edges", "program": "VASP 6.6.1, with our DFT code for the band edges and the permittivity, and pydefect 0.10.1 for the correction"}, "notes": ["Charges from +4 to −6 were calculated, in a supercell of 72 atoms whose images lie 9.6 Å apart. There, at one mean-value k-point, away from Γ, VASP relaxed 90 defect structures with PBEsol, and then, with r²SCAN, the best at each charge that the defect held. A relaxation stops, often at its first step in the second functional, once it is predicted to gain under 4 meV more in the first or 8 meV in the second, and that gain is counted. One that runs out of steps may have up to 50 meV left. The size correction (after Kumagai and Oba) uses a static permittivity of 38 to 40 by axis.", "The remaining notes are on the crystal's structure and ground state.", "The gap in r²SCAN is typically 20 to 30% too narrow, by our tests."], "caution": "Some of these results are doubtful; see the notes after them.", "structure": {"cell": {"a": 4.815, "c": 9.549}, "sites": [["In", "4e", 0, 0, 0.3354], ["Mo", "2a", 0, 0, 0], ["O", "4f", 0.2827, 0.2827, 0], ["O", "8j", 0.3118, 0.3118, 0.3505]], "relaxed_in": "r²SCAN", "starting_structure": "a calculated one from the Alexandria database"}, "values": {"host_band_gap_eV": 2.32, "stable_charges": [4, 3, 1, 0, -5, -6], "further_charges_may_be_stable": true, "transition_levels": [{"charges": "+4/+3", "above_valence_band_eV": 0.58, "below_conduction_band_eV": 1.73}, {"charges": "+3/+1", "above_valence_band_eV": 1.12, "below_conduction_band_eV": 1.19}, {"charges": "+1/0", "above_valence_band_eV": 1.33, "below_conduction_band_eV": 0.98}, {"charges": "0/-5", "above_valence_band_eV": null, "below_conduction_band_eV": null}, {"charges": "-5/-6", "above_valence_band_eV": null, "below_conduction_band_eV": null}], "formation_energy_with_fermi_level_at_valence_band_top_eV": {"+4": 4.33, "+3": 4.91, "+2": 6.28, "+1": 7.16, "0": 8.49, "-1": 10.42, "-2": null, "-4": null, "-5": null, "-6": null}, "formation_energy_with_fermi_level_in_mid_gap_eV": 8.31, "growth_for_these_energies": {"favours_the_defect": "most", "chemical_potentials_from_elements_at_0_K_eV": {"Mo": -5.2}, "in_equilibrium_with": ["the phases into which the crystal would decompose, in its place", "O₂ gas at 1000 K and 1 bar", "solid In₂O₃ from the Materials Project", "solid In₂Mo₃O₁₂ from the Materials Project"]}, "opposite_growth": {"chemical_potentials_from_elements_at_0_K_eV": {"Mo": -2.0}, "in_equilibrium_with": ["the phases into which the crystal would decompose, in its place", "solid In₂O₃ from the Materials Project", "solid In₂Mo₃O₁₂ from the Materials Project", "solid MoO₂ from the Materials Project"], "adds_to_formation_energy_eV": 3.2}, "unpaired_electrons": {"+4": 0, "+3": 1, "+1": 1, "0": 2, "-5": 1, "-6": 0}}, "ground_state": {"method": "r²SCAN", "program": "our DFT code", "energy_above_hull_meV_per_atom": 79, "magnetic_order": "none"}, "notes_on_the_results": {"notes": ["Aligned by the mean electrostatic potential, HSE06's valence-band top lies 0.74 eV below r²SCAN's, and its conduction-band bottom 0.24 eV above r²SCAN's, whose gap is 1.33 eV with the supercell's settings. Unless it is said below, a deep level stays put while those edges move, so its depth changes by that edge's shift.", "The level (+3/+1) takes more than one electron at once (negative U), and there the charge +2 lies 0.24 eV higher.", "At a charge of −6, one In atom nearby moves 3.2 Å, into the empty site, and then has 6 O at 2.02 to 2.16 Å. At a charge of −5, with one unpaired electron and 68% of the atoms' spin on two O, one In atom nearby moves 3.3 Å, into the empty site, and then has 6 O at 2.03 to 2.16 Å. At a charge of 0, with two unpaired electrons and 78% of the atoms' spin on two O, one O atom nearby moves 1.7 Å, and then has 1 O at 1.26 Å, while one other O atom moves 1.0 Å, and 4 atoms have between them formed 2 O–O bonds of 1.26 to 1.48 Å. At a charge of +1, with one unpaired electron and 90% of the atoms' spin on three O, one O atom nearby moves 1.9 Å, into the empty site, and then has 2 O at 1.34 to 1.37 Å, and 5 atoms have between them formed 3 O–O bonds of 1.34 to 1.49 Å. At a charge of +3, with one unpaired electron and 65% of the atoms' spin on three O, one O atom nearby moves 1.9 Å, into the empty site, and then has 2 O at 1.38 Å, while one other O atom moves 1.4 Å towards the site, and 6 atoms have between them formed 4 O–O bonds of 1.38 to 1.43 Å.", "These energies put the crystal 79 meV per atom above its competing phases of other formulas, so it is taken as level with them, which narrows the chemical potentials' range or fixes them.", "At a charge of 0 the defect can capture a hole from the valence-band top, which frees 1.34 eV. Its luminescence isn't settled, since with the atoms held the charge of +1 didn't stay on the defect, so these numbers are only for information. The atoms then move, by 6.5 amu^½ Å in mass-weighted distance, and give 0.85 eV to phonons, so the emission peaks at 0.49 eV. Of that relaxation, 0.17 eV is the correction for the cell's size, mostly for the ions' polarisation beyond it. The motion and its forces are only those within the cell. By the forces that set off that motion, the phonons' mean energy is 20 meV, and so the Huang–Rhys factor is 44. That makes the band 0.30 eV wide at half its height in the cold, and 0.51 eV at 300 K. The two states' parabolas cross 0.07 eV up, which is the classical barrier to capture without light. Any error in HSE06's gap passes into these energies.", "At a charge of −4 or above, the vacancy's holes can bond the anions around it in many ways. So further starting structures brought those anions together, or moved one towards the empty site. The most promising new structures, if any, were also relaxed in r²SCAN, and count where it finds them clearly lower. A still lower one isn't ruled out. At a charge of −6 the correction for the cell's size is 3.4 eV. It takes the charge as a point, and hasn't been tested here at so high a charge, so what rests on that state is less sure than usual.", "With the Fermi level at the conduction-band bottom, In on Mo's site and a distant vacancy of In together cost 2.1 eV less, so there this vacancy may turn into such a pair.", "These numbers aren't settled, and are only for information. With the Fermi level at the valence-band top, the formation energy came out at 13.77 eV at a charge of −3.", "O₂ is taken as no richer than at 1000 K and 1 bar, and all else is at 0 K. No growth is in equilibrium with so unstable a crystal. Its own atoms' chemical potentials are on average 0.08 eV higher than those that are used, and one element's may be many times that, which would shift the formation energies, but not the levels.", "The size correction reaches 3.4 eV, so the energy at a charge of −4, −5 and −6 is less sure. The level (+4/+3) lies inside r²SCAN's own valence band, and would leave the gap if it moved with that edge to HSE06's. By this method, the last hole at a charge of +4 is bound hardly more deeply, if at all, than one that traps itself in the perfect crystal, which gains 0.56 eV with its self-interaction avoided. So it may belong or pass to the host, and that charge may not be stable. Its structure at a charge of +4 isn't described here, and may differ by bonds that are broken or made. Each charge's spin was chosen at a k-point that splits degenerate levels, and in PBEsol unless another came close there, so a higher one may be the true one. At a charge of −6 and −5 it has in effect become In on Mo's site beside a vacancy of In. No barrier to that change was calculated, so a plain vacancy may persist, with other levels. Only the nearest neighbours are listed, so longer bonds may be left out.", "Separate calculations, on this crystal or similar ones, suggest that, at a charge of −2 or −3, the vacancy may have a lower structure than this search found, in which an atom of another element has left its own site for the empty one. So the values that this is estimated to change most aren't given, and others may be off by some tenths of an eV. The other values and notes are for the structures that were found, which may persist behind a barrier that wasn't calculated.", "At one or more charges, the potentials at the distant atoms, on which the correction for the supercell's size is aligned, disagree among themselves. So that correction is unusually uncertain there, and the values that it's likeliest to spoil aren't given."], "on_the_method": {"known_error": "This sort of defect wasn't checked systematically, but donors' levels deeper than 0.1 eV were 0.4 eV from measured ones on average, and anion vacancies' 0.6 eV; formation energies were 0.5 eV off for Schottky and Frenkel pairs, nearly all in halides, and a like calculation of neutral oxygen vacancies was 0.8 eV off."}}, "run_times": {"this_property": ["Our DFT code, r²SCAN single point (18 atoms, 75 k-points): 8 s on 4 vCPUs (Intel Xeon 6975P-C).", "Our DFT code, HSE06 single point (18 atoms, 64 k-points): 39 s on 16 vCPUs (AMD EPYC).", "Our DFT code, r²SCAN single point with band energies (18 atoms, 108 k-points, bands at 4 k-points): 12 s on 4 vCPUs (AMD EPYC).", "Our DFT code, r²SCAN DFPT Γ-point phonons, permittivity and Born charges with their ground state (18 atoms, 100 k-points, further k-points of its own for the field's response): 76 s on 16 vCPUs (AMD EPYC).", "pydefect, finite-size charge corrections, 109 runs: 2 to 9 s each on 4 vCPUs, summing to 4.4 min.", "Its runs, timed or not, include those on the perfect crystal, and any on an element, but not those behind its hull of competing phases."]}}